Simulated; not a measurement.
{"formula": "C10H12Br4CoN2", "space_group": "P-1", "property": "electric field gradients and quadrupole couplings", "method": {"name": "r²SCAN+rVV10", "program": "dft", "known_error": "In our tests on 74 crystals, none a known magnet or with a U, 83 quadrupole couplings lay typically 10% from the measured ones, but small ones can be far off, and in four salts with nearly degenerate d orbitals Fe's Mössbauer splittings were mostly 1.6 to 3 times too large."}, "notes": ["The gradients are for atoms at rest. Vzz is the tensor's principal value of largest size. A coupling is the size of eQVzz/h, for the isotope's tabulated quadrupole moment Q (Stone, IAEA, INDC(NDS)-0833, 2021). A site's number counts its element's sites in the structure's order.", "The gradients are those of the magnetic state, whose order, uneven filling of the orbitals or slight distortion can give a site a gradient or an asymmetry that the structure's symmetry forbids. Where it makes a site's atoms differ, the largest is given. An NQR line leaves out the hyperfine field of that order, which would split it.", "Our tests had no ²H, and no ¹⁴N in a molecule. Where water or a CH₃, NH₃ or NH₄ group turns, a measured coupling is an average, and can be far smaller.", "The remaining notes are on the crystal's structure and ground state.", "Without a U, the gap in r²SCAN+rVV10 of a compound with moments on an open d shell can be several times too narrow.", "r²SCAN+rVV10 can choose the wrong magnetic order, or give one to a crystal that really has none."], "caution": "Some of these results are doubtful; see the notes after them.", "structure": {"cell": {"a": 7.783, "b": 8.128, "c": 12.49, "alpha": 88.67, "beta": 82.72, "gamma": 80.12}, "sites": [["N", "2i", 0.1991, 0.3364, 0.4192], ["N", "2i", 0.2417, 0.7408, 0.9239], ["H", "2i", 0.0252, 0.5862, 0.6538], ["H", "2i", 0.0647, 0.8988, 0.3725], ["H", "2i", 0.0933, 0.5547, 0.9201], ["H", "2i", 0.118, 0.953, 0.1868], ["H", "2i", 0.1535, 0.2501, 0.1526], ["H", "2i", 0.1593, 0.1391, 0.8501], ["H", "2i", 0.2083, 0.7398, 0.5187], ["H", "2i", 0.2584, 0.0991, 0.6357], ["H", "2i", 0.2709, 0.3998, 0.3628], ["H", "2i", 0.3383, 0.6587, 0.9553], ["H", "2i", 0.3909, 0.9277, 0.9237], ["H", "2i", 0.4199, 0.2587, 0.4946], ["Co", "2i", 0.4438, 0.678, 0.2207], ["C", "2i", 0.0142, 0.0408, 0.1564], ["C", "2i", 0.0121, 0.1677, 0.5685], ["C", "2i", 0.0356, 0.2058, 0.1372], ["C", "2i", 0.0275, 0.3405, 0.4117], ["C", "2i", 0.0698, 0.7443, 0.5134], ["C", "2i", 0.0965, 0.6853, 0.9035], ["C", "2i", 0.1392, 0.0115, 0.864], ["C", "2i", 0.1895, 0.1657, 0.5735], ["C", "2i", 0.2679, 0.8981, 0.9049], ["C", "2i", 0.282, 0.2524, 0.4967], ["Br", "2i", 0.1635, 0.6027, 0.2001], ["Br", "2i", 0.3905, 0.3132, 0.9539], ["Br", "2i", 0.4063, 0.9477, 0.3022], ["Br", "2i", 0.4123, 0.5374, 0.6709]], "relaxed_in": "r²SCAN+rVV10", "starting_structure": "a measured one from the Crystallography Open Database"}, "values": {"sites": {"N1": {"Vzz_1e21_V_per_m2": 1.74, "asymmetry": 0.73, "isotope": "14N", "quadrupole_coupling_size_MHz": 0.858, "highest_NQR_line_MHz": 0.8}, "N2": {"Vzz_1e21_V_per_m2": 1.59, "asymmetry": 0.49, "isotope": "14N", "quadrupole_coupling_size_MHz": 0.786, "highest_NQR_line_MHz": 0.686}, "H1": {"Vzz_1e21_V_per_m2": 2.73, "asymmetry": 0.06, "isotope": "2H", "quadrupole_coupling_size_MHz": 0.188, "highest_NQR_line_MHz": 0.144}, "H2": {"Vzz_1e21_V_per_m2": 2.77, "asymmetry": 0.03, "isotope": "2H", "quadrupole_coupling_size_MHz": 0.191, "highest_NQR_line_MHz": 0.145}, "H3": {"Vzz_1e21_V_per_m2": 2.78, "asymmetry": 0.06, "isotope": "2H", "quadrupole_coupling_size_MHz": 0.192, "highest_NQR_line_MHz": 0.147}, "H4": {"Vzz_1e21_V_per_m2": 2.74, "asymmetry": 0.01, "isotope": "2H", "quadrupole_coupling_size_MHz": 0.189, "highest_NQR_line_MHz": 0.143}, "H5": {"Vzz_1e21_V_per_m2": 2.82, "asymmetry": 0.04, "isotope": "2H", "quadrupole_coupling_size_MHz": 0.195, "highest_NQR_line_MHz": 0.148}, "H6": {"Vzz_1e21_V_per_m2": 2.81, "asymmetry": 0.04, "isotope": "2H", "quadrupole_coupling_size_MHz": 0.194, "highest_NQR_line_MHz": 0.148}, "H7": {"Vzz_1e21_V_per_m2": 2.84, "asymmetry": 0.05, "isotope": "2H", "quadrupole_coupling_size_MHz": 0.196, "highest_NQR_line_MHz": 0.149}, "H8": {"Vzz_1e21_V_per_m2": 2.79, "asymmetry": 0.05, "isotope": "2H", "quadrupole_coupling_size_MHz": 0.193, "highest_NQR_line_MHz": 0.147}, "H9": {"Vzz_1e21_V_per_m2": 2.98, "asymmetry": 0.11, "isotope": "2H", "quadrupole_coupling_size_MHz": 0.206, "highest_NQR_line_MHz": 0.16}, "H10": {"Vzz_1e21_V_per_m2": 2.98, "asymmetry": 0.12, "isotope": "2H", "quadrupole_coupling_size_MHz": 0.206, "highest_NQR_line_MHz": 0.161}, "H11": {"Vzz_1e21_V_per_m2": 2.77, "asymmetry": 0.06, "isotope": "2H", "quadrupole_coupling_size_MHz": 0.192, "highest_NQR_line_MHz": 0.147}, "H12": {"Vzz_1e21_V_per_m2": 2.8, "asymmetry": 0.07, "isotope": "2H", "quadrupole_coupling_size_MHz": 0.194, "highest_NQR_line_MHz": 0.148}, "Co": {"Vzz_1e21_V_per_m2": -0.75, "asymmetry": 0.6, "isotope": "59Co", "quadrupole_coupling_size_MHz": 7.61, "highest_NQR_line_MHz": 1.57}, "C1": {"Vzz_1e21_V_per_m2": 4.57, "asymmetry": 0.11}, "C2": {"Vzz_1e21_V_per_m2": 4.68, "asymmetry": 0.09}, "C3": {"Vzz_1e21_V_per_m2": 3.34, "asymmetry": 0.2}, "C4": {"Vzz_1e21_V_per_m2": -3.58, "asymmetry": 0.71}, "C5": {"Vzz_1e21_V_per_m2": 3.1, "asymmetry": 0.16}, "C6": {"Vzz_1e21_V_per_m2": -3.57, "asymmetry": 0.74}, "C7": {"Vzz_1e21_V_per_m2": 3.33, "asymmetry": 0.21}, "C8": {"Vzz_1e21_V_per_m2": 3.21, "asymmetry": 0.22}, "C9": {"Vzz_1e21_V_per_m2": -3.62, "asymmetry": 0.78}, "C10": {"Vzz_1e21_V_per_m2": -3.71, "asymmetry": 0.82}, "Br1": {"Vzz_1e21_V_per_m2": 18.3, "asymmetry": 0.22, "Vzz_axis": "towards a neighbouring Co", "isotope": "79Br", "quadrupole_coupling_size_MHz": 137, "highest_NQR_line_MHz": 68.9}, "Br2": {"Vzz_1e21_V_per_m2": 16.9, "asymmetry": 0.16, "Vzz_axis": "towards a neighbouring Co", "isotope": "79Br", "quadrupole_coupling_size_MHz": 126, "highest_NQR_line_MHz": 63.2}, "Br3": {"Vzz_1e21_V_per_m2": 18.4, "asymmetry": 0.03, "Vzz_axis": "towards a neighbouring Co", "isotope": "79Br", "quadrupole_coupling_size_MHz": 137, "highest_NQR_line_MHz": 68.7}, "Br4": {"Vzz_1e21_V_per_m2": 17.9, "asymmetry": 0.25, "Vzz_axis": "towards a neighbouring Co", "isotope": "79Br", "quadrupole_coupling_size_MHz": 133, "highest_NQR_line_MHz": 67.4}}}, "ground_state": {"method": "r²SCAN+rVV10", "program": "dft", "energy_above_hull_meV_per_atom": 166, "magnetic_order": "ferromagnetic", "kind_of_order_is_decided_in_this_method": false}, "notes_on_the_results": {"notes": ["By Löwdin's projections, Br1's p orbital along the axis of Vzz holds 1.78 electrons, and the two across it 1.93 each on average; Br3's p orbital along the axis of Vzz holds 1.77 electrons, and the two across it 1.94 each on average; Br4's p orbital along the axis of Vzz holds 1.78 electrons, and the two across it 1.94 each on average. These counts move charge from anions to cations, so they compare only between sites with like neighbours, and to about 0.03 electron. In our tests an imbalance of under 0.2 electron followed the gradient poorly.", "Where the asymmetry is near 1, Vzz's sign and axis say little.", "The remaining notes are on the crystal's structure and ground state.", "The magnetic order is undecided, since the lowest states are too close to rank with confidence."]}, "run_times": {"this_property": ["r²SCAN+rVV10 single point with electric field gradients (58 atoms, 60 k-points, spin-polarised): 1.8 min on 16 vCPUs (AMD EPYC).", "r²SCAN+rVV10 single point (58 atoms, 60 k-points, spin-polarised): 2.3 min on 16 vCPUs (AMD EPYC).", "Together these used 65 vCPU-minutes."]}}